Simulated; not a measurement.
{"formula": "LaYNi10", "space_group": "Pmmm", "property": "orbital make-up of the electronic states", "method": {"name": "r²SCAN, with Löwdin's projections of the states", "program": "our DFT code", "known_error": "In our tests on 61 crystals, our DFT code and VASP agreed within 0.05 eV on a centre and 1 point on a share nine times in ten, but another choice of orbitals often changes a share by 10 to 60% of itself, and typically moves a centre by 0.1 eV, or by 0.3 for an early metal's d and 0.7 for a metal's p."}, "notes": ["Our DFT code projects the states on free atoms' orbitals, made orthogonal by Löwdin's method, and our own script averages over energy, so counts and shares are approximate.", "A shell's centre is the mean energy of the middle 80% of its filled states, over all its element's atoms, and its marks are the means around their 10% and 90% points. Its count includes its share of the bonds, so a formally empty shell has one too.", "Energies are from the Fermi level, and states are counted down to −12 eV, or −17 for La 5d and Y 4d. A shell may have gaps between its marks, so its centre is a mean and needn't be a level. Weight in a distant band can pull a mark far out, and the centre too.", "Densities of states are of both spins, and are converged to about 5%, except beside narrow peaks and in dips. Those at the Fermi level are averaged over about 0.1 eV, so beside a steep edge they take in its tail.", "The rest of the states lies in shells that aren't named, such as most elements' outer s, or in no orbital, as between the atoms. Most metals' empty p shells aren't projected on, so their neighbours' counts and shares take in part of that weight.", "The d shells of La and Y are wide enough to take in part of the neighbours' states, so their weight in the filled states and at the Fermi level can be too high.", "The f shell of La is empty in the free atom, so its count is mixed in from other states, and its weight in the filled states and at the Fermi level depends much on the projection.", "The remaining notes are on the crystal's structure and ground state.", "r²SCAN can give a metal moments that are too large, or that the real one lacks, and can choose the wrong order."], "values": {"filled_shells": {"La 5d": {"electrons_per_atom": 2.6, "centre_eV": -2.91, "lower_mark_eV": -5.2, "upper_mark_eV": -0.9}, "La 4f": {"electrons_per_atom": 0.3, "centre_eV": -1.85, "lower_mark_eV": -3.6, "upper_mark_eV": -0.5}, "Y 4d": {"electrons_per_atom": 2.3, "centre_eV": -2.84, "lower_mark_eV": -5.0, "upper_mark_eV": -0.8}, "Ni 3d": {"electrons_per_atom": 8.8, "centre_eV": -1.94, "lower_mark_eV": -3.5, "upper_mark_eV": -0.6}}, "states_at_the_fermi_level_per_eV_per_atom": 0.7, "mean_states_per_eV_per_atom_in_ranges_from_the_fermi_level": {"−1.5 to 0 eV": 2.09, "−0.3 to 0 eV": 0.78, "0 to 0.3 eV": 0.72, "0 to 1.5 eV": 0.57}, "shares_at_the_fermi_level_percent": {"Ni 3d": 80, "Y 4d": 3, "La 5d": 3, "La 4f": 1, "the rest": 14}, "states_at_the_fermi_level_per_eV_per_atom_of_its_element": {"La 5d": 0.25, "La 4f": 0.044, "Y 4d": 0.25, "Ni 3d": 0.67}}, "structure": {"cell": {"a": 3.924, "b": 4.9, "c": 8.498}, "sites": [["La", "1a", 0, 0, 0], ["Y", "1g", 0, 0.5, 0.5], ["Ni", "1d", 0.5, 0, 0.5], ["Ni", "1f", 0.5, 0.5, 0], ["Ni", "2q", 0, 0, 0.3367], ["Ni", "2r", 0, 0.5, 0.1707], ["Ni", "4v", 0.5, 0.2538, 0.2562]], "relaxed_in": "r²SCAN", "starting_structure": "a calculated one from the Materials Project"}, "ground_state": {"method": "r²SCAN", "program": "our DFT code", "energy_above_hull_meV_per_atom": 2, "magnetic_order": "ferromagnetic"}, "notes_on_the_results": {"notes": ["Within 1.5 eV of the Fermi level the density of states, per eV and atom and averaged over about 0.1 eV, is highest (2.97) at −0.95 eV. Within 1.5 eV of the Fermi level it is lowest (0.38) at +0.80 eV."]}, "run_times": {"this_property": ["Our DFT code, r²SCAN single point with density of states (12 atoms, 315 k-points, 1,904-point k-mesh for the density of states, spin-polarised): 85 s on 16 vCPUs (AMD EPYC)."]}}